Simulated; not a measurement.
{"formula": "La4ZnIn", "space_group": "C2/m", "property": "Bader charges", "method": {"name": "r²SCAN, with Bader's analysis of the density", "program": "our DFT code", "known_error": "In our tests on over 100 crystals, our DFT code's and VASP's mean charges of an element differed by 0.01 e in the median, and by about 0.3 e at most, in perchlorates, where our DFT code's match a calculation with all the electrons."}, "notes": ["A Bader charge is not an oxidation state: in a salt it's usually smaller, and in an alloy it also counts how the atoms share the space.", "Our own script averages the atoms' charges, and gives any maximum of the density on a bond between two like atoms of a non-metal or metalloid to those atoms.", "Electrons between the atoms, as in an electride, count as an atom's unless the density has a maximum there.", "The remaining notes are on the crystal's structure and ground state.", "r²SCAN can give a metal moments that are too large, or that the real one lacks, and can choose the wrong order."], "caution": "The crystal's structure or ground state is in some doubt; see the notes after the results.", "values": {"mean_charges_e": {"La": 0.69, "Zn": -1.32, "In": -1.44}, "mean_basin_volumes_Å3": {"La": 31.2, "Zn": 29.8, "In": 37.6}}, "structure": {"cell": {"a": 12.791, "b": 3.958, "c": 7.996, "beta": 108.13}, "sites": [["La", "4i", 0.3515, 0, 0.6883], ["La", "4i", 0.3579, 0, 0.1652], ["Zn", "2a", 0, 0, 0], ["In", "2c", 0, 0, 0.5]], "relaxed_in": "r²SCAN", "starting_structure": "a calculated one from the Alexandria database"}, "ground_state": {"method": "r²SCAN", "program": "our DFT code", "energy_above_hull_meV_per_atom": 35, "magnetic_order": "ferromagnetic", "kind_of_order_is_decided_in_this_method": false}, "notes_on_the_results": {"notes": ["The remaining notes are on the crystal's structure and ground state.", "The crystal's relaxation moved far from the starting structure.", "The magnetic order is undecided, since a rougher run with opposed spins, which are slight within the atomic spheres, ended near or below parallel spins and wasn't followed up."]}, "run_times": {"this_property": ["Our DFT code, r²SCAN single point with Bader charges (6 atoms, 648 k-points, spin-polarised): 54 s on 16 vCPUs (AMD EPYC)."]}}